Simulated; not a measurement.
{"material": "MoSi₂ on O-terminated diamond(001)", "family": "contacts to diamond", "design": {"semiconductor": "diamond", "face": "(001)", "contact": "MoSi2", "termination": "O"}, "name": "MoSi₂ on O-terminated diamond(001)", "semiconductor": "diamond", "semiconductor_face": "(001)", "contact": "MoSi2", "contact_structure": "MoSi₂ type", "contact_space_group": "I4/mmm", "spin": "none, so any magnetic order is left out", "terminating_element": "O", "segregated_element": null, "method": "Periodic cells of alternating semiconductor and contact, each with two interfaces and its own orientation of the contact, which takes the strain. The learned potential PET-MAD chose each cell's endings and arrangement. Our DFT code then relaxed all but the semiconductor's middle in r²SCAN (PAW, 480 eV). A barrier joins r²SCAN's Fermi level to the bulk's HSE06 band edges through the electrostatic potential in that middle, with spin–orbit coupling in the valence edge. It and the interface energy are means of the cell's two interfaces. The interface energy is against the bulk semiconductor and the strained contact, whose strain energy is the learned potential's, at the chemical potentials given, which are in the middle of any range that is left free, and against the pure element for any added atoms. That with no reservoir has each cell at the potentials that favour it least, of those that the two crystals allow. A relaxation has settled once its forces are under 0.12 eV/Å and the next step promises under 0.03 eV, or once they are under 0.35 eV/Å and two steps have gained under 0.03 eV.", "check_against_measurements": {"summary": "This method failed its comparison with measurements on such contacts. Against published hole barriers of 38 contacts on bare or terminated diamond, it was 0.62 eV off (root mean square), and 0.31 eV too high on average. The difference between two contacts or terminations was 0.66 eV off, which ties with the 0.67 eV of predicting none. Compounds and interface energies are unchecked. That comparison came before terminated faces were made to keep their order, and a rerun of most of those cases was no better. The calculated gap is 5.30 eV, against a measured 5.47 (as quoted by Baumann and Nemanich, Journal of Applied Physics 83, 2072, 1998). So these values are this method's, and aren't known to be a real contact's.", "properties": {}}, "notes": ["with one cell, the barrier is that of the arrangement found, and another search could give a different one", "the interface energy includes the added atoms' binding, against their own gas or crystal, so it can be negative", "every interface is clean and at 0 K; the search lets the outer 3 to 4 Å of each crystal mix, which for a reactive metal can take up most or all of the contact, as that may be only 11 Å thick", "the search is short and can miss the lowest arrangement, and the barriers have no image lowering or band bending", "the k-mesh is shifted to leave out the zone's centre, so states at a band's very edge aren't sampled; a negative barrier means that the Fermi level lies in the band, and its size is rough", "VASP supplied the band edges' small steps from the k-mesh to the true extrema, and the spin–orbit shift", "each face has one terminating atom for each of its outer atoms, and the search favoured arrangements that keep that layer on it under the contact"], "electron_barrier_eV": 3.14, "hole_barrier_eV": 2.16, "hse06_band_gap_eV": 5.3, "interface_energy_J_per_m2": -1.27, "interface_energy_with_no_reservoir_J_per_m2": -1.27, "values_are": "means over the cells", "cells_without_a_result": 0, "barrier_standard_error_eV": 0.52, "barrier_standard_error_is": "from the 0.52 eV by which such a contact's cells usually scatter", "chemical_potentials_against_the_elements_eV": {"C": 0.0, "Mo": -0.71, "Si": -0.35}, "cells": [{"contact_face": "(001)", "contact_strains_percent": [-0.5, -0.5], "area_angstrom2": 50.7, "formula": "C144Mo20O16Si40", "electron_barrier_eV": 3.14, "hole_barrier_eV": 2.16, "interface_energy_J_per_m2": -1.27, "rough_electron_barriers_at_the_semiconductors_upper_and_lower_faces_from_the_field_in_its_middle_eV": [3.32, 2.95], "k_mesh": [4, 4, 1], "largest_force_eV_per_angstrom": 0.175, "relaxation_settled": true, "thickest_mixed_layer_angstrom": 0.0, "contact_atoms": 60, "contact_atoms_over_3.6_angstrom_from_the_semiconductors": 50, "structure_from_the_learned_potential": {"lattice_angstrom": [[5.035, 5.035, 0.0], [-5.035, 5.035, 0.0], [-0.796, -3.226, 35.079]], "species": ["Si", "Si", "Si", "Si", "Si", "Mo", "Mo", "Mo", "Mo", "Mo", "Si", "Si", "Si", "Si", "Si", "O", "O", "O", "O", "O", "O", "O", "O", "C", "C", "C", "C", "C", "C", "C", "C", "C", "C", "C", "C", "C", "C", "C", "C", "C", "C", "C", "C", "C", "C", "C", "C", "C", "C", "C", "C", "C", "C", "C", "C", "C", "C", "C", "C", "C", "C", "C", "C", "C", "C", "C", "C", "C", "C", "C", "C", "C", "C", "C", "C", "C", "C", "C", "C", "C", "C", "C", "C", "C", "C", "C", "C", "C", "C", "C", "C", "C", "C", "C", "C", "C", "C", "C", "C", "C", "C", "C", "C", "C", "C", "C", "C", "C", "C", "C", "C", "C", "C", "C", "C", "C", "C", "C", "C", "C", "C", "C", "C", "C", "C", "C", "C", "C", "C", "C", "C", "C", "C", "C", "C", "C", "C", "C", "C", "C", "C", "C", "C", "C", "C", "C", "C", "C", "C", "C", "C", "C", "C", "C", "C", "C", "C", "C", "C", "C", "C", "C", "C", "C", "C", "C", "C", "O", "O", "O", "O", "O", "O", "O", "O", "Si", "Si", "Si", "Si", "Si", "Mo", "Mo", "Mo", "Mo", "Mo", "Si", "Si", "Si", "Si", "Si", "Si", "Si", "Si", "Si", "Si", "Mo", "Mo", "Mo", "Mo", "Mo", "Si", "Si", "Si", "Si", "Si", "Si", "Si", "Si", "Si", "Si", "Mo", "Mo", "Mo", "Mo", "Mo", "Si", "Si", "Si", "Si", "Si"], "cartesian_positions_angstrom": [[-0.994, 2.706, -12.607], [-0.01, 5.769, -12.598], [-2.988, 6.759, -12.596], [3.037, 4.774, -12.579], [1.003, 8.773, -12.47], [1.016, 3.746, -11.41], [2.015, 6.753, -11.34], [0.012, 0.739, -11.323], [-1.03, 7.767, -11.321], [-2.006, 4.724, -11.302], [-0.907, 2.738, -10.037], [-2.987, 6.878, -10.008], [0.052, 5.715, -9.994], [2.945, 4.785, -9.955], [-3.206, 4.083, -9.166], [-0.376, 2.522, -8.496], [-4.639, 4.817, -8.502], [0.168, 5.14, -8.465], [2.791, 5.03, -8.323], [1.945, 2.441, -8.273], [2.084, 7.655, -8.232], [-2.25, 5.024, -8.17], [-0.693, 7.552, -8.054], [0.475, 5.064, -7.155], [-0.568, 2.542, -7.155], [-4.518, 5.005, -7.121], [2.393, 2.479, -7.103], [2.164, 5.035, -7.098], [-2.238, 2.554, -7.007], [-0.06, 7.552, -7.008], [-2.856, 5.026, -6.95], [-0.03, 3.799, -6.315], [-0.027, 1.256, -6.331], [2.473, 3.766, -6.28], [0.096, 6.288, -6.247], [0.099, 8.815, -6.239], [2.513, 6.288, -6.223], [-2.55, 6.292, -6.214], [-2.518, 3.784, -6.135], [3.779, 3.787, -5.39], [-1.247, 6.282, -5.365], [3.781, 6.23, -5.369], [1.227, 3.736, -5.354], [-1.244, 3.84, -5.331], [1.223, 1.314, -5.335], [1.283, 6.322, -5.306], [1.272, 8.773, -5.274], [-1.251, 7.555, -4.479], [-1.241, 2.518, -4.471], [3.778, 5.024, -4.462], [1.256, 5.033, -4.455], [1.241, 2.523, -4.442], [-1.249, 5.047, -4.441], [-3.787, 5.042, -4.443], [1.261, 7.547, -4.407], [0.0, 0.0, -3.561], [0.0, 2.518, -3.561], [-2.518, 2.518, -3.561], [-2.518, 5.036, -3.561], [2.518, 2.518, -3.561], [2.518, 5.036, -3.561], [0.0, 5.036, -3.561], [0.0, 7.553, -3.561], [0.0, 1.259, -2.67], [0.0, 3.777, -2.67], [-2.518, 3.777, -2.67], [-2.518, 6.294, -2.67], [2.518, 3.777, -2.67], [2.518, 6.294, -2.67], [0.0, 6.294, -2.67], [0.0, 8.812, -2.67], [-3.777, 3.777, -1.78], [1.259, 1.259, -1.78], [-1.259, 1.259, -1.78], [-1.259, 3.777, -1.78], [-1.259, 6.294, -1.78], [3.777, 3.777, -1.78], [1.259, 3.777, -1.78], [1.259, 6.294, -1.78], [-3.777, 5.036, -0.89], [1.259, 2.518, -0.89], [-1.259, 2.518, -0.89], [-1.259, 5.036, -0.89], [-1.259, 7.553, -0.89], [3.777, 5.036, -0.89], [1.259, 5.036, -0.89], [1.259, 7.553, -0.89], [-2.518, 2.518, 0.0], [-2.518, 5.036, 0.0], [0.0, 0.0, 0.0], [0.0, 2.518, 0.0], [0.0, 5.036, 0.0], [0.0, 7.553, 0.0], [2.518, 2.518, 0.0], [2.518, 5.036, 0.0], [-2.518, 3.777, 0.89], [-2.518, 6.294, 0.89], [0.0, 1.259, 0.89], [0.0, 3.777, 0.89], [0.0, 6.294, 0.89], [0.0, 8.812, 0.89], [2.518, 3.777, 0.89], [2.518, 6.294, 0.89], [-1.259, 1.259, 1.78], [-1.259, 3.777, 1.78], [-3.777, 3.777, 1.78], [1.259, 1.259, 1.78], [1.259, 3.777, 1.78], [1.259, 6.294, 1.78], [-1.259, 6.294, 1.78], [3.777, 3.777, 1.78], [-1.259, 2.518, 2.67], [-1.259, 5.036, 2.67], [-3.777, 5.036, 2.67], [1.259, 2.518, 2.67], [1.259, 5.036, 2.67], [1.259, 7.553, 2.67], [-1.259, 7.553, 2.67], [3.777, 5.036, 2.67], [0.0, 0.0, 3.561], [0.0, 2.518, 3.561], [-2.518, 2.518, 3.561], [-2.518, 5.036, 3.561], [2.518, 2.518, 3.561], [2.518, 5.036, 3.561], [0.0, 5.036, 3.561], [0.0, 7.553, 3.561], [2.52, 3.779, 4.443], [-0.011, 3.779, 4.447], [-2.513, 6.281, 4.45], [-0.009, 1.256, 4.45], [-0.006, 8.81, 4.452], [2.526, 6.303, 4.456], [-0.005, 6.3, 4.449], [-2.507, 3.773, 4.463], [1.246, 3.778, 5.283], [-3.784, 6.271, 5.303], [1.261, 6.315, 5.309], [-3.775, 3.776, 5.314], [3.773, 3.783, 5.369], [-1.252, 6.282, 5.371], [-1.254, 1.275, 5.381], [-1.249, 3.778, 5.4], [1.238, 2.499, 6.126], [1.248, 5.057, 6.14], [-3.778, 4.996, 6.192], [1.267, 7.588, 6.196], [-1.257, 7.532, 6.263], [3.776, 5.067, 6.284], [-1.239, 5.035, 6.326], [-1.241, 2.521, 6.334], [2.462, 2.522, 7.058], [2.469, 5.051, 7.1], [0.043, 7.546, 7.116], [-5.006, 5.023, 7.135], [-2.568, 5.047, 7.147], [0.104, 5.042, 7.168], [0.1, 2.496, 7.17], [2.477, 7.572, 7.172], [2.078, 3.78, 7.653], [-2.937, 6.329, 7.92], [0.6, 3.763, 7.954], [0.429, 6.309, 7.966], [0.448, 1.219, 7.975], [2.077, 6.307, 7.976], [0.037, 8.779, 8.017], [-2.627, 3.818, 8.085], [1.19, 8.812, 8.8], [-1.004, 8.698, 8.97], [-1.698, 3.919, 9.089], [-2.499, 6.461, 9.212], [2.524, 6.261, 9.254], [0.031, 1.166, 9.275], [0.012, 6.352, 9.299], [0.644, 3.77, 9.343], [-1.238, 7.28, 9.939], [-1.814, 4.303, 10.745], [0.188, 0.582, 10.805], [2.236, 6.545, 10.845], [1.143, 3.556, 10.878], [-2.772, 6.568, 12.096], [0.18, 5.53, 12.149], [1.25, 8.58, 12.151], [3.24, 4.559, 12.151], [-0.793, 2.504, 12.232], [-0.777, 7.58, 13.302], [-1.827, 4.544, 13.394], [0.245, 0.502, 13.411], [2.213, 6.53, 13.416], [1.225, 3.549, 13.42], [1.229, 8.562, 14.701], [0.201, 5.547, 14.695], [-0.795, 2.526, 14.722], [3.245, 4.543, 14.696], [-2.789, 6.567, 14.686], [0.223, 0.509, 16.012], [-0.789, 7.562, 16.002], [-1.8, 4.545, 16.01], [2.225, 6.552, 16.014], [1.228, 3.534, 16.01], [1.224, 8.571, 17.285], [0.217, 5.55, 17.287], [-0.79, 2.528, 17.287], [3.241, 4.539, 17.283], [-2.801, 6.558, 17.282], [0.22, 0.515, 18.608], [-0.788, 7.562, 18.608], [-1.795, 4.543, 18.612], [2.231, 6.555, 18.611], [1.226, 3.537, 18.611], [-0.792, 2.532, 19.881], [3.237, 4.539, 19.881], [-2.797, 6.558, 19.882], [1.228, 8.565, 19.884], [0.216, 5.55, 19.89], [0.221, 0.517, 21.176], [-0.778, 7.557, 21.204], [-1.795, 4.555, 21.201], [2.222, 6.543, 21.194], [1.218, 3.539, 21.199]]}, "structure_relaxed_in_r2scan": {"lattice_angstrom": [[5.035, 5.035, 0.0], [-5.035, 5.035, 0.0], [-0.782, -3.191, 35.075]], "species": ["Si", "Si", "Si", "Si", "Si", "Mo", "Mo", "Mo", "Mo", "Mo", "Si", "Si", "Si", "Si", "Si", "O", "O", "O", "O", "O", "O", "O", "O", "C", "C", "C", "C", "C", "C", "C", "C", "C", "C", "C", "C", "C", "C", "C", "C", "C", "C", "C", "C", "C", "C", "C", "C", "C", "C", "C", "C", "C", "C", "C", "C", "C", "C", "C", "C", "C", "C", "C", "C", "C", "C", "C", "C", "C", "C", "C", "C", "C", "C", "C", "C", "C", "C", "C", "C", "C", "C", "C", "C", "C", "C", "C", "C", "C", "C", "C", "C", "C", "C", "C", "C", "C", "C", "C", "C", "C", "C", "C", "C", "C", "C", "C", "C", "C", "C", "C", "C", "C", "C", "C", "C", "C", "C", "C", "C", "C", "C", "C", "C", "C", "C", "C", "C", "C", "C", "C", "C", "C", "C", "C", "C", "C", "C", "C", "C", "C", "C", "C", "C", "C", "C", "C", "C", "C", "C", "C", "C", "C", "C", "C", "C", "C", "C", "C", "C", "C", "C", "C", "C", "C", "C", "C", "C", "O", "O", "O", "O", "O", "O", "O", "O", "Si", "Si", "Si", "Si", "Si", "Mo", "Mo", "Mo", "Mo", "Mo", "Si", "Si", "Si", "Si", "Si", "Si", "Si", "Si", "Si", "Si", "Mo", "Mo", "Mo", "Mo", "Mo", "Si", "Si", "Si", "Si", "Si", "Si", "Si", "Si", "Si", "Si", "Mo", "Mo", "Mo", "Mo", "Mo", "Si", "Si", "Si", "Si", "Si"], "cartesian_positions_angstrom": [[-1.008, 2.693, -12.584], [0.003, 5.737, -12.574], [-2.986, 6.754, -12.589], [3.018, 4.764, -12.578], [1.005, 8.77, -12.45], [1.03, 3.738, -11.354], [2.014, 6.715, -11.32], [0.002, 0.753, -11.306], [-1.02, 7.768, -11.272], [-1.999, 4.694, -11.238], [-0.938, 2.724, -10.056], [-2.975, 6.794, -10.102], [0.039, 5.718, -10.009], [3.006, 4.779, -9.963], [-3.167, 4.101, -9.166], [-0.35, 2.494, -8.509], [-4.618, 4.804, -8.494], [0.195, 5.098, -8.478], [2.8, 5.058, -8.317], [1.945, 2.475, -8.244], [2.105, 7.666, -8.234], [-2.24, 5.034, -8.133], [-0.632, 7.556, -8.1], [0.476, 5.063, -7.166], [-0.554, 2.532, -7.175], [-4.512, 4.998, -7.12], [2.36, 2.488, -7.083], [2.172, 5.041, -7.104], [-2.24, 2.559, -7.02], [-0.064, 7.552, -7.031], [-2.858, 5.035, -6.932], [-0.026, 3.794, -6.327], [-0.029, 1.253, -6.336], [2.476, 3.773, -6.277], [0.086, 6.285, -6.263], [0.093, 8.817, -6.246], [2.51, 6.292, -6.231], [-2.554, 6.301, -6.204], [-2.52, 3.784, -6.138], [3.782, 3.788, -5.39], [-1.247, 6.284, -5.37], [3.776, 6.23, -5.372], [1.229, 3.736, -5.353], [-1.246, 3.839, -5.336], [1.22, 1.314, -5.327], [1.276, 6.324, -5.316], [1.27, 8.77, -5.276], [-1.25, 7.554, -4.482], [-1.242, 2.516, -4.471], [3.778, 5.022, -4.463], [1.254, 5.034, -4.46], [1.244, 2.525, -4.438], [-1.249, 5.052, -4.446], [-3.789, 5.04, -4.441], [1.259, 7.546, -4.412], [0.0, 0.0, -3.561], [0.0, 2.518, -3.561], [-2.518, 2.518, -3.561], [-2.518, 5.036, -3.561], [2.518, 2.518, -3.561], [2.518, 5.036, -3.561], [0.0, 5.036, -3.561], [0.0, 7.553, -3.561], [0.0, 1.259, -2.67], [0.0, 3.777, -2.67], [-2.518, 3.777, -2.67], [-2.518, 6.294, -2.67], [2.518, 3.777, -2.67], [2.518, 6.294, -2.67], [0.0, 6.294, -2.67], [0.0, 8.812, -2.67], [-3.777, 3.777, -1.78], [1.259, 1.259, -1.78], [-1.259, 1.259, -1.78], [-1.259, 3.777, -1.78], [-1.259, 6.294, -1.78], [3.777, 3.777, -1.78], [1.259, 3.777, -1.78], [1.259, 6.294, -1.78], [-3.777, 5.036, -0.89], [1.259, 2.518, -0.89], [-1.259, 2.518, -0.89], [-1.259, 5.036, -0.89], [-1.259, 7.553, -0.89], [3.777, 5.036, -0.89], [1.259, 5.036, -0.89], [1.259, 7.553, -0.89], [-2.518, 2.518, 0.0], [-2.518, 5.036, 0.0], [0.0, 0.0, 0.0], [0.0, 2.518, 0.0], [0.0, 5.036, 0.0], [0.0, 7.553, 0.0], [2.518, 2.518, 0.0], [2.518, 5.036, 0.0], [-2.518, 3.777, 0.89], [-2.518, 6.294, 0.89], [0.0, 1.259, 0.89], [0.0, 3.777, 0.89], [0.0, 6.294, 0.89], [0.0, 8.812, 0.89], [2.518, 3.777, 0.89], [2.518, 6.294, 0.89], [-1.259, 1.259, 1.78], [-1.259, 3.777, 1.78], [-3.777, 3.777, 1.78], [1.259, 1.259, 1.78], [1.259, 3.777, 1.78], [1.259, 6.294, 1.78], [-1.259, 6.294, 1.78], [3.777, 3.777, 1.78], [-1.259, 2.518, 2.67], [-1.259, 5.036, 2.67], [-3.777, 5.036, 2.67], [1.259, 2.518, 2.67], [1.259, 5.036, 2.67], [1.259, 7.553, 2.67], [-1.259, 7.553, 2.67], [3.777, 5.036, 2.67], [0.0, 0.0, 3.561], [0.0, 2.518, 3.561], [-2.518, 2.518, 3.561], [-2.518, 5.036, 3.561], [2.518, 2.518, 3.561], [2.518, 5.036, 3.561], [0.0, 5.036, 3.561], [0.0, 7.553, 3.561], [2.524, 3.777, 4.445], [-0.01, 3.778, 4.449], [-2.513, 6.282, 4.451], [-0.007, 1.254, 4.45], [-0.006, 8.813, 4.45], [2.524, 6.304, 4.454], [-0.004, 6.299, 4.45], [-2.504, 3.776, 4.46], [1.249, 3.778, 5.288], [-3.785, 6.268, 5.304], [1.261, 6.313, 5.31], [-3.773, 3.775, 5.311], [3.778, 3.776, 5.371], [-1.253, 6.279, 5.373], [-1.254, 1.273, 5.381], [-1.25, 3.776, 5.401], [1.243, 2.498, 6.127], [1.251, 5.054, 6.142], [-3.784, 4.994, 6.195], [1.271, 7.588, 6.196], [-1.258, 7.53, 6.265], [3.772, 5.059, 6.282], [-1.244, 5.032, 6.327], [-1.24, 2.52, 6.336], [2.456, 2.516, 7.054], [2.461, 5.053, 7.097], [0.044, 7.544, 7.119], [-5.013, 5.018, 7.145], [-2.569, 5.044, 7.148], [0.101, 5.035, 7.166], [0.102, 2.498, 7.168], [2.485, 7.571, 7.177], [2.096, 3.776, 7.701], [-2.943, 6.324, 7.915], [0.615, 3.762, 7.962], [0.434, 6.306, 7.96], [0.448, 1.22, 7.975], [2.081, 6.306, 7.981], [0.031, 8.769, 8.029], [-2.626, 3.819, 8.084], [1.197, 8.81, 8.791], [-0.987, 8.666, 8.993], [-1.696, 3.908, 9.075], [-2.5, 6.465, 9.195], [2.532, 6.24, 9.252], [0.017, 1.178, 9.26], [0.011, 6.333, 9.277], [0.588, 3.764, 9.345], [-1.223, 7.249, 9.949], [-1.795, 4.331, 10.744], [0.19, 0.587, 10.804], [2.218, 6.584, 10.843], [1.156, 3.565, 10.868], [-2.764, 6.598, 11.979], [0.202, 5.552, 12.095], [1.272, 8.624, 12.113], [3.241, 4.599, 12.108], [-0.771, 2.523, 12.182], [-0.766, 7.602, 13.249], [-1.804, 4.561, 13.354], [0.236, 0.529, 13.37], [2.238, 6.564, 13.385], [1.226, 3.581, 13.374], [1.242, 8.589, 14.681], [0.214, 5.582, 14.672], [-0.777, 2.56, 14.704], [3.257, 4.564, 14.677], [-2.769, 6.595, 14.661], [0.241, 0.544, 15.969], [-0.772, 7.589, 15.952], [-1.786, 4.578, 15.98], [2.238, 6.578, 15.991], [1.242, 3.56, 15.981], [1.242, 8.595, 17.257], [0.232, 5.574, 17.262], [-0.777, 2.559, 17.261], [3.256, 4.57, 17.255], [-2.788, 6.589, 17.255], [0.235, 0.538, 18.608], [-0.776, 7.593, 18.607], [-1.785, 4.574, 18.611], [2.244, 6.578, 18.612], [1.238, 3.56, 18.614], [-0.783, 2.558, 19.899], [3.256, 4.572, 19.884], [-2.783, 6.583, 19.891], [1.244, 8.591, 19.89], [0.227, 5.576, 19.919], [0.229, 0.538, 21.175], [-0.764, 7.585, 21.194], [-1.777, 4.576, 21.195], [2.233, 6.57, 21.186], [1.231, 3.568, 21.193]]}}], "run_times": ["structure search with the learned potential PET-MAD (220 atoms): 2,057 s on 16 vCPUs (AMD EPYC).", "r²SCAN relaxation in our DFT code (220 atoms): 380 s on 16 vCPUs (AMD EPYC).", "r²SCAN single point in our DFT code (220 atoms): 474 s on 16 vCPUs (AMD EPYC)."]}